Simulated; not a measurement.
{"formula": "Sc5Mg5Ag2", "space_group": "C2/m", "property": "Bader charges", "method": {"name": "r²SCAN, with Bader's analysis of the density", "program": "our DFT code", "known_error": "In our tests on over 100 crystals, our DFT code's and VASP's mean charges of an element differed by 0.01 e in the median, and by about 0.3 e at most, in perchlorates, where our DFT code's match a calculation with all the electrons."}, "notes": ["Sites are numbered by element in the order of the structure's list, and are given only where an element's atoms differ by 0.05 e or more.", "A Bader charge is not an oxidation state: in a salt it's usually smaller, and in an alloy it also counts how the atoms share the space.", "Our own script averages the atoms' charges, and gives any maximum of the density on a bond between two like atoms of a non-metal or metalloid to those atoms.", "Electrons between the atoms, as in an electride, count as an atom's unless the density has a maximum there."], "caution": "The crystal's structure or ground state is in some doubt; see the notes after the results.", "structure": {"cell": {"a": 8.652, "b": 4.988, "c": 12.818, "beta": 102.99}, "sites": [["Sc", "2a", 0, 0, 0], ["Sc", "4i", 0.1424, 0, 0.4268], ["Sc", "4i", 0.4006, 0, 0.1999], ["Mg", "2d", 0, 0.5, 0.5], ["Mg", "4i", 0.2255, 0, 0.6777], ["Mg", "4i", 0.3068, 0, 0.9212], ["Ag", "4i", 0.0719, 0, 0.2126]], "relaxed_in": "r²SCAN", "starting_structure": "a calculated one from the Alexandria database"}, "values": {"mean_charges_e": {"Sc": 1.04, "Mg": 0.28, "Ag": -3.29}, "charges_of_unlike_sites_e": {"Sc1": 1.01, "Sc2": 0.68, "Sc3": 1.4, "Mg1": -0.69, "Mg2": 0.69, "Mg3": 0.35}, "mean_basin_volumes_Å3": {"Sc": 17.2, "Mg": 18.7, "Ag": 45.0}}, "ground_state": {"method": "r²SCAN", "program": "our DFT code", "energy_above_hull_meV_per_atom": 80, "magnetic_order": "ferromagnetic"}, "notes_on_the_results": {"notes": ["The remaining notes are on the crystal's structure and ground state.", "The crystal's structure is within 0.1 Å of space group R-3m.", "DFT often gives a metal weak moments that the real one lacks, so this one's may not be real."]}, "run_times": {"this_property": ["Our DFT code, r²SCAN single point with Bader charges (12 atoms, 384 k-points, spin-polarised): 46 s on 16 vCPUs (AMD EPYC)."]}}